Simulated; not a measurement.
{"step": "cyclo[CH(SiI)CHCHCHCH]* → (Cp)* + SiI*", "abbreviations": {"Cp": "cyclopentadienyl, C5H5"}, "face": "C54-TiSi₂(111)", "about": "Part of a network of reactions for the thermal atomic layer deposition of TiSi2 on itself. The slab was cut from the crystal at rev-vdW-DF2's lattice (a = 4.805, b = 8.267, c = 8.541 Å), and is 6.9 Å thick, with its lowest 42% of atoms held and Si outermost. In rev-vdW-DF2 it had the lowest surface energy of 26 endings of 9 low-index faces that aren't polar, each in its smallest cell, at chemical potentials midway between those of the film's equilibria with its two neighbouring solids. In rev-vdW-DF2's tests of this slab with Cl, CO and an adatom, a finer k-mesh than the energies' moved an energy of adsorption by up to 0.01 eV (1.1%), a wider cell (where the site was the same) by 0.006 eV (0.5%), and more held layers by 0.04 eV (3.5%), where the percentages are of those energies' mean size. The film is taken to be this form of the crystal, though it may grow in another, or be amorphous.", "method": "Plane-wave PAW DFT in our DFT code. rev-vdW-DF2 made the structures and vibrations, from starts that learned potentials proposed, and r²SCAN+rVV10, optB88-vdW and RPBE are single points on those structures. optB88-vdW is close kin to rev-vdW-DF2, so their agreement shows little, and RPBE has no dispersion, so it binds large fragments too weakly. A star marks what is adsorbed. Each fragment is alone in its cell on a clean face, where a film that grows is crowded and rough. Energies are electronic, with no zero-point energy unless they say so. The slab is Ti24Si48, with its lowest 30 atoms held, in a cell of 1.36 nm² by 25 Å, with a dipole correction. Its k-mesh is 2×2 shifted for structures and 3×3 for energies, which are extrapolated from a Gaussian smearing of 0.2 eV. Each energy had a search for lower electronic states. rev-vdW-DF2's also tested for a magnet, and the other methods have spin only where it found one. Wavenumbers are with the slab held still, so by the reduced mass the stretch of a bond to one of its atoms is too low, by up to about half where that atom is much the lighter. Reactants and products are each at their lowest found, and apart, from runs that aren't among those timed here. Atoms count as bonded within 1.22 times the sum of their covalent radii plus 0.1 Å, and hollows of different stacking aren't told apart.", "search": "The learned potential PET-MAD began 18 scans and 40 guesses with the bonds half made, and refined the lowest, which it also tried at 24 other places. Another learned potential climbed from 32 copies of the lowest tops. DFT tried 3 of the lowest paths, and a lower one may exist. Moves between sites and conformers are taken to be faster than the step. One calculator jumped between all these structures, which is the likely cause of any warning on its trajectory's energy.", "known_errors": ["Against 15 barriers of small molecules on Ru, Rh, Ir and NiAl, derived from measurements (three are those of functionals that match molecular beams, one of them RPBE), the mean absolute error was 0.41 eV (46% of the mean size) in rev-vdW-DF2, 0.50 (55%) in r²SCAN+rVV10, 0.35 (39%) in optB88-vdW and 0.16 (18%) in RPBE. On average rev-vdW-DF2 put the 7 from the gas 0.56 eV (77%) too low, the 5 splittings on the surface 0.29 eV (31%) too low and the 3 recombinations 0.28 eV (22%) too high. In rev-vdW-DF2, 29 differences between them of over 0.2 eV (0.87 on average) were 58% off, and 86% had the right sign. So rev-vdW-DF2 missed our pass mark (0.2 eV and 25%, with differences under 50% off and 85% right in sign). RPBE met it. Trends between faces are barely tested. No measured case had a halogen, a precursor or a large ligand, or was on Mo or a silicide.", "A random 162 steps were searched again on PET-MAD alone, about three times as hard and from another seed. In rev-vdW-DF2 its top was over 0.1 eV lower (about 14% of a typical barrier) in 24, and that much higher in 11. Only 10 of the lower ones were converged saddles that lead to the products, and those were at most 0.5 eV lower.", "As a test of the program alone, VASP made r²SCAN+rVV10 single points on the same structures for 1099 steps of smaller fragments without spin. Its barriers differed from our DFT code's by a mean 0.004 eV (0.6% of their mean size), and by at most 0.03."], "outcome": "The top is a saddle that was converged on DFT's forces, with a negative curvature along its mode. DFT relaxations from its two sides gave the structures before and after it. Those could stop at 0.05 eV/Å, so either may be a shelf and no true minimum.", "top_above_the_reactants_eV": {"rev-vdW-DF2": 0.68, "r²SCAN+rVV10": 0.72, "optB88-vdW": 0.64, "RPBE": 0.61, "range": "0.11 eV, 17% of their mean size (0.08 eV without RPBE)"}, "reaction_energy_eV": {"rev-vdW-DF2": -0.17, "r²SCAN+rVV10": -0.15, "optB88-vdW": -0.17, "RPBE": -0.08, "range": "0.09 eV, 63% of their mean size (0.02 eV without RPBE)", "signs": "agree"}, "rates": {"about": "By transition-state theory, at kT/h over the highest in free energy of the top and the two sides, with no tunnelling, diffusion or count of equivalent paths. Where two fragments meet, a constant is per site, and is to be multiplied by both coverages. The adsorbate's atoms vibrate harmonically on a rigid slab, with imaginary modes and those under 50 cm⁻¹ raised to that, which understates the entropy of what is loosely bound.", "°C": [200, 300, 400], "forward": {"rev-vdW-DF2_zero_point_change_to_the_top_eV": -0.03, "rev-vdW-DF2_prefactor_over_the_top_at_300_°C_per_s": "4.6e+12", "log10_rate_constant_per_s": {"rev-vdW-DF2": [5.7, 7.0, 7.8], "r²SCAN+rVV10": [5.3, 6.6, 7.5], "optB88-vdW": [6.1, 7.3, 8.1], "RPBE": [6.5, 7.6, 8.3], "range": [1.2, 1.0, 0.8], "range_without_RPBE": [0.8, 0.7, 0.6]}}, "backward": {"rev-vdW-DF2_zero_point_change_to_the_top_eV": -0.06, "rev-vdW-DF2_prefactor_over_the_top_at_300_°C_per_s": "1.7e+13", "log10_rate_constant_per_s": {"rev-vdW-DF2": [4.8, 6.3, 7.4], "r²SCAN+rVV10": [4.6, 6.2, 7.3], "optB88-vdW": [5.1, 6.6, 7.6], "RPBE": [6.5, 7.8, 8.6], "range": [1.9, 1.6, 1.3], "range_without_RPBE": [0.5, 0.4, 0.3]}}}, "in_rev-vdW-DF2": {"apart": {"cyclo[CH(SiI)CHCHCHCH]*": "Si to 1 Si and 1 Ti", "(Cp)*": "C to 1 Ti (×5)", "SiI*": "Si to 3 Si and 2 Ti"}, "along_the_path": {"before": {"eV_against_the_top_on_the_structures_mesh": -0.51, "parting_Si2–C3_Å": 1.97, "bonded": "Si to 1 Si and 1 Ti"}, "top": {"eV_against_the_top_on_the_structures_mesh": 0.0, "parting_Si2–C3_Å": 3.06, "bonded": "Si to 2 Si and 1 Ti; C to 1 Si"}, "after": {"eV_against_the_top_on_the_structures_mesh": -0.39, "parting_Si2–C3_Å": 4.31, "bonded": "Si to 3 Si and 2 Ti; C to 1 Si"}}, "at_the_top": {"bonds_to_the_slab_Å": {"Si2–Si(s)": [2.39, 2.48], "Si2–Ti(s)": [2.49], "C11–Si(s)": [2.02]}, "own_bonds_Å": {"I1–Si2": 2.48, "C3–C5": 1.37, "C5–C7": 1.45, "C7–C9": 1.37, "C3–C11": 1.47, "C9–C11": 1.48}, "bader_charge_e": -0.75, "bader_charges_e": {"I1": -0.41, "Si2": 0.21, "C3": -0.08, "C5": -0.04, "C7": -0.04, "C9": -0.07, "C11": -0.51}, "work_function_eV": {"clean": 4.68, "with_it": 4.54}, "d_band_centre_of_the_bonded_atoms_when_clean_eV": 1.13, "largest_move_of_a_slab_atom_Å": 0.28, "wavenumbers_cm-1": "28i 30 34 47 66 90 99 116 195 216 271 405 554 626 705 738 804 806 867 881 898 948 978 1024 1067 1097 1207 1271 1365 1412 1514 2981 3100 3111 3121 3132", "structure_Å": "I1 0.00 0.00 2.89; Si2 -1.56 -0.49 1.03; C3 -3.54 -1.80 2.96; H4 -3.50 -0.73 3.14; C5 -2.64 -2.74 3.39; H6 -1.70 -2.55 3.91; C7 -3.14 -4.06 3.06; H8 -2.63 -5.00 3.27; C9 -4.35 -3.92 2.44; H10 -5.00 -4.73 2.09; C11 -4.64 -2.48 2.27; H12 -5.66 -2.14 2.49; Ti(s) -3.06 -0.51 -0.95; Si(s) -1.00 -2.07 -0.67; Si(s) -1.82 1.78 0.06; Si(s) -4.61 -2.20 0.27"}}, "notes_on_the_results": {"doubts": ["(Cp)* moves an atom of the slab by 1.39 Å, so it doesn't simply lie on the face as that was cut."]}, "run_times": ["a search for a fragment's poses with the learned potential PET-MAD (84 atoms): 843 s on 16 vCPUs (AMD EPYC).", "a search for a step's saddles with the learned potential PET-MAD (84 atoms): 1,186 s on 16 vCPUs (AMD EPYC).", "rev-vdW-DF2 search for a saddle and its ends in our DFT code, with the learned potential PET-MAD choosing the steps, 2 runs (84 atoms): 633 to 911 s each on 16 vCPUs (AMD EPYC).", "rev-vdW-DF2 relaxation of a slab in our DFT code (72 atoms): 25 s on 16 vCPUs (AMD EPYC).", "rev-vdW-DF2 single point on a slab in our DFT code, with a search for lower electronic states, 3 runs (72 to 84 atoms): 14 to 272 s each on 16 vCPUs (AMD EPYC).", "r²SCAN+rVV10 single point on a slab in our DFT code, with a search for lower electronic states, 2 runs (72 to 84 atoms): 85 to 187 s each on 16 vCPUs (AMD EPYC).", "optB88-vdW single point on a slab in our DFT code, with a search for lower electronic states, 2 runs (72 to 84 atoms): 27 to 61 s each on 16 vCPUs (AMD EPYC).", "RPBE single point on a slab in our DFT code, with a search for lower electronic states, 2 runs (72 to 84 atoms): 19 to 57 s each on 16 vCPUs (AMD EPYC).", "searches for saddles and their ends with a learned potential, and not DFT (84 atoms): 14 s on one shared H100.", "rev-vdW-DF2 force constants of an adsorbate by finite differences in our DFT code, 2 runs (84 atoms): 687 to 711 s each on 16 vCPUs (AMD EPYC)."]}